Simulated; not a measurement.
{"formula": "Li2CuHfO4", "space_group": "I-4m2", "property": "band gap", "method": {"name": "HSE06, without phonons or spin–orbit coupling, but for the values that name the coupling", "program": "dft", "known_error": "In our tests on nine magnetic oxides of copper, HSE06's gap was always wider than the measured one, by 1.4 eV on average."}, "notes": ["Whether the gap is direct is judged in the zone of the magnetic cell, which is twice as large as the crystal's primitive cell and folds its bands.", "Excitations within a partly filled d shell can absorb light far below this gap.", "That is with the moments along c, and is only an estimate, since a magnet's band edges may be other states in the two methods.", "The remaining notes are on the crystal's structure and ground state.", "r²SCAN can choose the wrong magnetic order, or give one to a crystal that really has none."], "structure": {"cell": {"a": 4.109, "c": 9.209}, "sites": [["Li", "2a", 0, 0, 0], ["Li", "2c", 0, 0.5, 0.25], ["Cu", "2b", 0, 0, 0.5], ["Hf", "2d", 0, 0.5, 0.75], ["O", "4e", 0, 0, 0.2436], ["O", "4f", 0, 0.5, 0.5202]], "relaxed_in": "r²SCAN", "starting_structure": "a calculated one from the Alexandria database"}, "values": {"band_gap_eV": 2.91, "gap_type": "indirect, but nearly direct", "least_direct_gap_eV": 2.94, "band_gap_with_spin_orbit_eV": 2.9, "sizes_of_the_largest_moments_within_atomic_spheres_μB": {"Cu": 0.72}}, "ground_state": {"method": "r²SCAN", "program": "dft", "energy_above_hull_meV_per_atom": 62, "band_gap_eV": 0.6, "band_gap_with_spin_orbit_eV": 0.59, "magnetic_order": "antiferromagnetic"}, "notes_on_the_results": {"notes": ["The gap with spin–orbit coupling is HSE06's, less the 0.01 eV that the coupling takes from the gap in r²SCAN on this structure."]}, "run_times": {"this_property": ["HSE06 single point with band energies (16 atoms, 48 k-points, bands at 6 k-points, spin-polarised): 67 s on 16 vCPUs (Intel Xeon)."]}}